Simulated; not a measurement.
{"what": "Modifying a surface, as before an etch: added H, on bare Al(100)", "coverage": "24 H atoms in the cell, which is 18.9 per nm², or 3/2 for each (1×1) cell of the unreconstructed face", "series": "The coverage changes, through 1, 4, 8, 12, 16, 24 and 32 in the cell.", "method": "Plane-wave PAW DFT in our DFT code, with a smooth cutoff centred on 570 eV, a Γ-centred 3×3 mesh, a dipole correction, and Gaussian smearing of 0.2 eV, extrapolated to zero. Slabs and gases were relaxed in r²SCAN+rVV10. RPBE and rev-vdW-DF2 are single points on the r²SCAN+rVV10 structures and lattice, and of those only rev-vdW-DF2 has dispersion. The cell keeps the untreated lattice, so a modified layer can be strained. Energies have no zero-point, thermal or spin–orbit terms, and none is a barrier. Each slab's energy had a search for lower electronic states, spin-polarised ones included. Each gas is the lowest of a few shapes, in each functional's own lowest spin, which needn't be the measured ground state.", "starting_surface": "Al₈₀, over 127.3 Å². The slab was cut from the bulk crystal, with 5 atomic layers. The lowest 2 are held at the bulk's places.", "search": "Basin hopping with short anneals, on the learned potentials PET-MAD-XS and PET-MAD-S (1.6), which have no spin, tried 28,866 structures, with the added atoms on the surface, in its bonds and beneath it. The lowest structures with other added elements were also tried here, first on a learned potential. The surface's own atoms could move, but none was added or lost. A structure didn't count if a molecule had come off (but for a hydride that hydrogen bonds hold), if two like added atoms had bonded, if one lay among the held atoms, or if it stood over 6 Å above the starting top. DFT calculated 16 of them and relaxed 12, with PET-MAD-S choosing the optimiser's steps. DFT ranked them without spin, apart from the few that had a search for lower states. The lowest in this cell needn't be the real surface's form, nor one that it can reach.", "known_errors": "This kind's check against measurements passed for structures, and missed for energies and levels. In r²SCAN+rVV10, 25 bond lengths of adatoms on metals, Si and Ge were off by a mean 1.3% (0.03 Å), and the commonest site was right in all 30 layers, though for I on Ni(100) the lowest structure was a rebuilt one, and not the measured overlayer. It overbound H, O, Cl and I on metals by a mean 12% of the bond to the free atom (0.41 eV in 14 cases, against a mark of 8%), and by 28% in the four with a halogen. On those 14, rev-vdW-DF2 erred by 12% and RPBE by 5%. They take the lowest calculated coverage, which can be below the measured one. In r²SCAN+rVV10, eight changes of a work function, ionisation energy or electron affinity were off by a mean 38% (0.51 eV, against a mark of 25%), and 11 of 12 measured signs were right. The largest error was 87% (2.6 eV), for O on diamond, where the search found a rebuilt layer that the real surface needn't have. Against nine measured enthalpies of reactions among main-group gases, the bare electronic energies were off by a mean 2% (0.16 eV) in r²SCAN+rVV10, 8% in RPBE, 5% in rev-vdW-DF2 and 2% in HSE06. Against four of tungsten's fluorides, which also lack spin–orbit coupling, r²SCAN+rVV10 overbound by a mean 7% (0.9 eV). Removal energies haven't been checked against measurements, and aren't etch rates. They can jump by several eV between coverages, with how well the hole heals. Of about 1,600 whose remaining atoms another calculation also reached, a fifth were over 10% lower with the rest in its lowest known form. RPBE's removal energies can be far below the others'. In one test each on Si, TiN and HfO₂, relaxing the slabs in RPBE at its own volume raised them by 1, 5 and 19% (up to 0.65 eV), which closed under a fifth of that difference. A second search, twice as hard and from another seed, ended over 0.05 eV a cell above or below the first in 3 of 78 plain overlayers, and in 33 of 76 rebuilt layers. Those 33 differed by a median 3% of the mean reaction energy (0.04 eV), and four by over 10%. On the same structures and one k-point, VASP differed from our DFT code by a mean 0.7% in both 173 reaction energies (0.01 eV) and 100 removal energies (0.03 eV).", "lowest_structure_in_r²SCAN+rVV10": "The added atoms lie on the surface, and break none of its back bonds.", "reaction_energies_eV (negative is downhill)": [{"reaction": "1/2 H₂(g) → H(surface)", "mean_from_the_starting_surface": {"r²SCAN+rVV10": -0.04, "RPBE": 0.16, "rev-vdW-DF2": 0.03}, "methods_on_its_sign": "they disagree", "mean_from_16_to_24_in_the_cell": {"r²SCAN+rVV10": -0.02, "RPBE": 0.2, "rev-vdW-DF2": 0.06}}, {"reaction": "H(g) → H(surface)", "mean_from_the_starting_surface": {"r²SCAN+rVV10": -2.38, "RPBE": -2.13, "rev-vdW-DF2": -2.4}, "methods_on_its_sign": "they agree"}], "taking_off_an_atom": {"about": "The energy to take one atom of the surface into the gas, alone or with ligands from within 5 Å. PET-MAD-S ranked up to 12 unlike atoms that have enough within that reach, mostly with only their own and the nearest others, and DFT relaxed what the easiest of those left behind. That had no further search, so each value is an upper bound on its reaction's energy in this cell. A lone atom was taken from a modified site. Bonds and moves are net changes, since a like atom can drop into the hole. Only these products were tried.", "from_this_surface": [{"leaves_as": "Al(g)", "its_unpaired_electrons_in_r²SCAN+rVV10": 1, "energy_eV": {"r²SCAN+rVV10": 4.28, "RPBE": 3.25, "rev-vdW-DF2": 3.44}, "methods_on_the_sign": "they agree", "bonds_cut": {"Al–Al": 7, "Al–H": 3}, "net_bonds_gained_by_the_rest": {"Al–Al": -7, "Al–H": 2}, "atoms_tried": 1, "largest_move_of_the_rest_Å": 1.84}, {"leaves_as": "AlH₃(g)", "its_unpaired_electrons_in_r²SCAN+rVV10": 0, "energy_eV": {"r²SCAN+rVV10": 1.97, "RPBE": 0.97, "rev-vdW-DF2": 1.53}, "methods_on_the_sign": "they agree", "bonds_cut": {"Al–Al": 7, "Al–H": 3}, "its_ligands": "It had 3 of its 3 ligands already.", "atoms_tried": 1, "largest_move_of_the_rest_Å": 0.43}], "from_the_starting_surface": [{"leaves_as": "Al(g)", "its_unpaired_electrons_in_r²SCAN+rVV10": 1, "energy_eV": {"r²SCAN+rVV10": 4.15, "RPBE": 3.53, "rev-vdW-DF2": 3.69}, "methods_on_the_sign": "they agree", "bonds_cut": {"Al–Al": 8}, "atoms_tried": 1, "largest_move_of_the_rest_Å": 0.09}]}, "the_modified_layer": {"about": "All in r²SCAN+rVV10, as means over each group. For the surface's own atoms, two numbers are the values before and after the modification. Bonds are judged by distance. A back bond joins two of the starting surface's atoms, other than H and terminal groups, and counts as broken once it's 25% longer or another atom has gone into it. ICOHP (more negative for a stronger covalent bond, and not a bond energy) and the bond order ICOBI come from our DFT code's own, still provisional projection, and compare only between bonds of the same elements. Bader's charges are left out where their basins are in doubt. Löwdin's depend on the projection, and show only trends.", "added_atoms": [{"atoms": "24 H, bonded to 2 Al", "height_over_those_Å": 1.01, "Bader_charge_e": -0.85, "Löwdin_charge_e": -0.14, "H–Al": {"length_Å": 1.737, "range_Å": [1.67, 1.8], "ICOHP_eV": -3.18, "ICOBI": 0.39}}], "lowest_and_highest_added_atom_over_the_starting_top_Å": [0.9, 0.92], "mean_distance_to_the_nearest_like_added_atom_Å": {"H": 2.23}, "the_surface's_atoms": [{"atoms": "16 Al, bonded to 3 H of the added atoms", "rise_Å": -0.1, "Bader_charge_e": [0.0, 1.42], "change_of_Löwdin_charge_e": 0.32, "back_bonds_an_atom": {"before": 8.0, "kept": 8.0}, "kept_back_bonds": {"to": "Al", "length_Å": [2.839, 2.831], "ICOHP_eV": [-2.06, -1.54], "ICOBI": [0.32, 0.219]}}], "broken_back_bonds_in_the_cell": 0}, "levels_eV": {"work_function_before_and_after": {"r²SCAN+rVV10": [4.42, 4.22], "RPBE": [4.24, 4.09], "rev-vdW-DF2": [4.44, 4.33]}, "its_change": {"r²SCAN+rVV10": -0.2, "RPBE": -0.15, "rev-vdW-DF2": -0.11}}, "other_structures": {"others_that_r²SCAN+rVV10_relaxed_to_within_0.01_to_0.2_eV_a_cell": 7, "some_with_other_sites_or_bonds (which needn't be the next lowest)": [{"r²SCAN+rVV10_energy_above_this_one_eV_a_cell": 0.08, "added_atoms": "23 H bonded to 2 Al; 1 H bonded to 1 Al. Broken bonds of the surface's own: 8."}]}, "structure": {"about": "Relaxed in r²SCAN+rVV10, in Cartesian Å, and without its 48 deepest atoms.", "cell": [[11.281, 0.0, 0.0], [0.0, 11.281, 0.0], [0.0, 0.0, 27.0]], "added": ["H 6.82 8.28 10.98", "H 8.28 10.10 10.98", "H 1.18 2.64 10.98", "H 8.28 1.18 10.98", "H 2.64 6.82 10.98", "H 2.64 4.46 10.98", "H 4.46 8.28 10.98", "H 10.10 2.64 10.98", "H 8.64 6.82 10.98", "H 6.82 3.00 10.98", "H 10.10 8.64 10.98", "H 1.18 8.64 10.98", "H 3.00 1.18 10.98", "H 4.46 3.00 10.98", "H 3.00 10.10 10.98", "H 8.64 4.46 10.98", "H 5.64 10.18 10.96", "H 6.75 5.64 10.96", "H 1.11 0.00 10.96", "H 0.00 4.54 10.96", "H 0.00 6.74 10.96", "H 10.18 0.00 10.96", "H 5.64 1.10 10.96", "H 4.54 5.64 10.96"], "others": ["Al 9.75 9.92 9.96", "Al 9.75 1.36 9.96", "Al 4.11 4.28 9.96", "Al 4.11 7.00 9.96", "Al 4.28 9.75 9.96", "Al 9.92 7.17 9.96", "Al 4.28 1.53 9.96", "Al 7.17 7.00 9.96", "Al 7.00 9.75 9.96", "Al 9.92 4.11 9.96", "Al 1.53 1.36 9.96", "Al 1.36 7.17 9.96", "Al 7.00 1.53 9.96", "Al 7.17 4.28 9.96", "Al 1.36 4.11 9.96", "Al 1.53 9.92 9.96", "Al 5.64 11.28 7.97", "Al 11.28 5.64 7.97", "Al 5.64 5.64 7.97", "Al 11.28 11.28 7.97", "Al 8.46 8.46 7.93", "Al 2.82 8.46 7.93", "Al 8.46 2.82 7.93", "Al 2.82 2.82 7.93", "Al 5.64 8.43 7.93", "Al 8.43 0.00 7.93", "Al 11.28 2.79 7.93", "Al 2.79 5.64 7.93", "Al 5.64 2.85 7.93", "Al 11.28 8.49 7.93", "Al 8.49 5.64 7.93", "Al 2.85 0.00 7.93"]}, "run_times": ["r²SCAN+rVV10 relaxation of the starting surface in our DFT code, with other functionals' single points (80 atoms): 483 s on 16 vCPUs (AMD EPYC).", "r²SCAN+rVV10 relaxations of a gas in our DFT code, with other functionals' single points, 4 runs (1 to 4 atoms): 29 to 1,029 s each on 8 vCPUs (AMD EPYC).", "relaxations with the treatment undone, on the learned potential PET-MAD-S (1.6): 37 s on 32 vCPUs (AMD EPYC 9755).", "r²SCAN+rVV10 relaxations of the surfaces that products leave behind, in our DFT code, with other functionals' single points, 2 runs (79 to 100 atoms): 446 to 797 s each on 32 vCPUs (Intel Xeon).", "basin hopping on the learned potentials PET-MAD-XS and PET-MAD-S (1.6), 2 runs (104 atoms): 2,468 to 2,544 s each on 16 vCPUs (AMD EPYC).", "r²SCAN+rVV10 relaxations of a coverage's candidates in our DFT code, with other functionals' single points (104 atoms): 1,485 s on 32 vCPUs (AMD EPYC).", "relaxations with a learned potential, and not DFT (104 atoms): 1 s on one shared H100."]}